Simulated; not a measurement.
{"formula": "Ni5Ga2Al", "space_group": "Cmmm", "property": "orbital make-up of the electronic states", "method": {"name": "r²SCAN, with Löwdin's projections of the states", "program": "our DFT code", "known_error": "In our tests on 61 crystals, our DFT code and VASP agreed within 0.05 eV on a centre and 1 point on a share nine times in ten, but another choice of orbitals often changes a share by 10 to 60% of itself, and typically moves a centre by 0.1 eV, or by 0.3 for an early metal's d and 0.7 for a metal's p."}, "notes": ["Our DFT code projects the states on free atoms' orbitals, made orthogonal by Löwdin's method, and our own script averages over energy, so counts and shares are approximate.", "A shell's centre is the mean energy of the middle 80% of its filled states, over all its element's atoms, and its marks are the means around their 10% and 90% points. Its count includes its share of the bonds, so a formally empty shell has one too.", "Energies are from the Fermi level, and states are counted down to −12 eV, or −17 for Ga 4s, Ga 4p and Al 3p. A shell may have gaps between its marks, so its centre is a mean and needn't be a level. Weight in a distant band can pull a mark far out, and the centre too.", "Densities of states are of both spins, and are converged to about 5%, except beside narrow peaks and in dips. Those at the Fermi level are averaged over about 0.1 eV, so beside a steep edge they take in its tail.", "The rest of the states lies in shells that aren't named, such as most elements' outer s, or in no orbital, as between the atoms. Most metals' empty p shells aren't projected on, so their neighbours' counts and shares take in part of that weight."], "structure": {"cell": {"a": 6.674, "b": 7.4, "c": 3.705}, "sites": [["Ni", "2a", 0, 0, 0], ["Ni", "4e", 0.25, 0.25, 0], ["Ni", "4h", 0.2742, 0, 0.5], ["Ga", "4j", 0, 0.2222, 0.5], ["Al", "2b", 0.5, 0, 0]], "relaxed_in": "r²SCAN", "starting_structure": "a calculated one from the Open Quantum Materials Database"}, "values": {"filled_shells": {"Ni 3d": {"electrons_per_atom": 8.9, "centre_eV": -2.16, "lower_mark_eV": -3.9, "upper_mark_eV": -0.9}, "Ga 4s": {"electrons_per_atom": 1.2, "centre_eV": -7.71, "lower_mark_eV": -10.4, "upper_mark_eV": -3.2}, "Ga 4p": {"electrons_per_atom": 2.5, "centre_eV": -4.56, "lower_mark_eV": -8.2, "upper_mark_eV": -1.8}, "Al 3p": {"electrons_per_atom": 2.4, "centre_eV": -4.65, "lower_mark_eV": -9.2, "upper_mark_eV": -1.3}}, "states_at_the_fermi_level_per_eV_per_atom": 0.46, "mean_states_per_eV_per_atom_in_ranges_from_the_fermi_level": {"−1.5 to 0 eV": 1.2, "−0.3 to 0 eV": 0.34, "0 to 0.3 eV": 0.56, "0 to 1.5 eV": 0.39}, "shares_at_the_fermi_level_percent": {"Ni 3d": 73, "Ga 4p": 15, "Al 3p": 5, "Ga 4s": 1, "the rest": 6}, "states_at_the_fermi_level_per_eV_per_atom_of_its_element": {"Ni 3d": 0.53, "Ga 4s": 0.027, "Ga 4p": 0.28, "Al 3p": 0.17}}, "ground_state": {"method": "r²SCAN", "program": "our DFT code", "energy_above_hull_meV_per_atom": 13, "magnetic_order": "none"}, "notes_on_the_results": {"notes": ["Within 1.5 eV of the Fermi level the density of states, per eV and atom and averaged over about 0.1 eV, is highest (2.69) at −1.10 eV. It stays above half of that from −1.98 to −0.93 eV, which reaches beyond those 1.5 eV. Within 1.5 eV of the Fermi level it is lowest (0.26) at −0.30 eV."]}, "run_times": {"this_property": ["Our DFT code, r²SCAN single point with density of states (8 atoms, 490 k-points, 3,042-point k-mesh for the density of states): 21 s on 16 vCPUs (AMD EPYC)."]}}